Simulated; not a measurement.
{"formula": "Ba2CaCuMo2F14", "space_group": "C2/c", "property": "orbital make-up of the electronic states", "method": {"name": "r²SCAN+U (U = 2.7 eV on Mo), with Löwdin's projections of the states", "program": "our DFT code", "known_error": "In our tests on eleven compounds of Cr to Ni, VASP's U, which acts on other orbitals than our DFT code's, gave the d states 1 to 9 points more of the valence edge, in one made the lowest empty state another band's, and moved the d states' centre up by up to 0.4 eV and the anion's p down by up to 0.6 in the five where those were compared, while another choice of orbitals often changes a share by 10 to 60% of itself."}, "notes": ["Our DFT code projects the states on free atoms' orbitals, made orthogonal by Löwdin's method, and our own script averages over energy, so counts and shares are approximate.", "A shell's centre is the mean energy of the middle 80% of its filled states, over all its element's atoms, and its marks are the means around their 10% and 90% points. Its count includes its share of the bonds, so a formally empty shell has one too.", "What a shell has below the lowest energy that is counted, as in the 2s bands of N, O and F, is left out, so its count can be short.", "Energies are from the valence-band top, and states are counted down to −12 eV, or −17 for Ba 5p. A shell may have gaps between its marks, so its centre is a mean and needn't be a level. Weight in a distant band can pull a mark far out, and the centre too.", "The U lowers the filled states of the shell that it acts on and raises the empty ones, so these figures depend on its size.", "The shares of the highest filled and the lowest empty state are means over any states that are degenerate with them. Those within 0.3 eV can differ, since a flatter band nearby can outweigh that state.", "The rest of the states lies in shells that aren't named, such as most elements' outer s, or in no orbital, as between the atoms. Most metals' empty p shells aren't projected on, so their neighbours' counts and shares take in part of that weight.", "The empty d shells of Ba and Ca are projected on for the shares, and not for the counts.", "The d shells of Ba and Ca are wide enough to take in part of the neighbours' states, so their weight in the filled states can be too high.", "These states are calculated without spin–orbit coupling, which would split Ba 5p.", "The remaining notes are on the crystal's structure and ground state.", "The gap in r²SCAN+U may be too narrow, but a U on Mo or W can also open a gap in a crystal that is really a metal.", "r²SCAN+U can choose the wrong magnetic order, or give one to a crystal that really has none."], "caution": "The crystal's structure or ground state is in some doubt; see the notes after the results.", "values": {"filled_shells": {"Ba 5p": {"electrons_per_atom": 6.0, "centre_eV": -11.26, "lower_mark_eV": -11.4, "upper_mark_eV": -10.3}, "Cu 3d": {"electrons_per_atom": 9.1, "centre_eV": -2.14, "lower_mark_eV": -5.2, "upper_mark_eV": -1.1}, "Mo 4d": {"electrons_per_atom": 3.9, "centre_eV": -2.51, "lower_mark_eV": -5.9, "upper_mark_eV": -0.1}, "F 2p": {"electrons_per_atom": 5.7, "centre_eV": -4.32, "lower_mark_eV": -5.7, "upper_mark_eV": -3.1}}, "shares_within_0.3_eV_of_the_valence_band_top_percent": {"Mo 4d": 66, "F 2p": 28, "Cu 3d": 3, "Ba 5d": 1, "the rest": 2}, "shares_within_0.3_eV_of_the_conduction_band_bottom_percent": {"Cu 3d": 71, "F 2p": 22, "Mo 4d": 3, "the rest": 3}, "shares_of_the_highest_filled_state_percent": {"Mo 4d": 59, "F 2p": 29, "Cu 3d": 9, "Ba 5d": 1, "the rest": 2}, "shares_of_the_lowest_empty_state_percent": {"Cu 3d": 71, "F 2p": 21, "Mo 4d": 3, "Ba 5d": 1, "the rest": 3}, "other_spins_edge_below_the_valence_band_top_eV": 1.36, "other_spins_edge_above_the_conduction_band_bottom_eV": 3.53, "top_and_bottom_have_opposite_spins": false}, "structure": {"cell": {"a": 14.027, "b": 5.423, "c": 15.175, "beta": 90.23}, "sites": [["Ba", "8f", 0.1857, 0.4198, 0.1231], ["Ca", "4e", 0, 0.9238, 0.25], ["Cu", "4a", 0, 0, 0], ["Mo", "8f", 0.1211, 0.4724, 0.3759], ["F", "8f", 0.0142, 0.4135, 0.6584], ["F", "8f", 0.0424, 0.0782, 0.1147], ["F", "8f", 0.0834, 0.2855, 0.4902], ["F", "8f", 0.1205, 0.1969, 0.2818], ["F", "8f", 0.1415, 0.2298, 0.9589], ["F", "8f", 0.1633, 0.2992, 0.7749], ["F", "8f", 0.2403, 0.1068, 0.5974]], "relaxed_in": "r²SCAN+U (U = 2.7 eV on Mo)", "starting_structure": "a calculated one from the Materials Project"}, "ground_state": {"method": "r²SCAN+U", "program": "our DFT code", "energy_above_hull_meV_per_atom": 10, "magnetic_order": "ferrimagnetic", "kind_of_order_is_decided_in_this_method": false}, "notes_on_the_results": {"notes": ["The highest energy at which Ba 5p holds most of the states is −11.10 eV, and the next band begins 4.50 eV above that.", "The remaining notes are on the crystal's structure and ground state.", "The magnetic order is undecided, since the lowest states are too close to rank with confidence."]}, "run_times": {"this_property": ["Our DFT code, r²SCAN+U single point with density of states, 2 runs (40 atoms, 75 k-points, 484-point k-mesh for the density of states, spin-polarised): 4.3 to 4.6 min each on 16 vCPUs (AMD EPYC).", "Of these, the runs added for the analysis of the shells (methods run: r²SCAN+U) used 70 vCPU-minutes.", "Of these, the runs added for the analysis of the band edges (methods run: r²SCAN+U) used 73 vCPU-minutes.", "A calculation may also rest on runs that weren't added for it."]}}